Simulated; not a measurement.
{"formula": "Rb2NaLaBr6", "space_group": "P2_1/c", "property": "band gap", "method": {"name": "HSE06, without phonons or spin–orbit coupling, but for the values that name the coupling", "program": "dft"}, "notes": ["The change that spin–orbit coupling makes to the gap is from HSE06 made self-consistent with it.", "Coordinates of k are in the reciprocal axes of the conventional cell."], "values": {"band_gap_eV": 5.84, "gap_type": "direct", "valence_top_at": "Γ", "conduction_bottom_at": "Γ", "least_direct_gap_eV": 5.84, "band_gap_with_spin_orbit_eV": 5.66, "least_direct_gap_with_spin_orbit_eV": 5.66}, "structure": {"cell": {"a": 7.684, "b": 8.223, "c": 13.498, "beta": 123.81}, "sites": [["Rb", "4e", 0.2207, 0.0789, 0.749], ["Na", "2a", 0, 0, 0], ["La", "2d", 0.5, 0, 0.5], ["Br", "4e", 0.1402, 0.1938, 0.4521], ["Br", "4e", 0.2645, 0.697, 0.4532], ["Br", "4e", 0.3435, 0.0202, 0.2475]], "relaxed_in": "r²SCAN+rVV10", "starting_structure": "a calculated one from the Alexandria database"}, "ground_state": {"method": "r²SCAN+rVV10", "program": "dft", "energy_above_hull_meV_per_atom": 39, "band_gap_eV": 4.66, "magnetic_order": "none"}, "notes_on_the_results": {"notes": ["The conduction bands are as low at the zone-boundary point k = (0.5, 0, 0), to within 0.01 eV."], "on_the_method": {"known_error": "In our tests on ten ionic halides to which it gave 4 to 6 eV, HSE06 was 1.1 to 2.6 eV narrower than the measured band gap."}}, "run_times": {"this_property": ["HSE06 single point with band energies (20 atoms, 8 k-points, bands at 7 k-points): 27 s on 32 vCPUs (Intel Xeon).", "r²SCAN+SOC single point with band energies (20 atoms, 12 k-points, with a search for the band edges over many further k-points): 54 s on 16 vCPUs (Intel Xeon).", "HSE06+SOC single point with band energies (20 atoms, 8 k-points, bands at 1 k-point): 78 s on 32 vCPUs (Intel Xeon).", "r²SCAN single point (20 atoms, 18 k-points): 26 s on 4 vCPUs (Intel Xeon).", "r²SCAN single point (20 atoms, 60 k-points): 13 s on 16 vCPUs (Intel Xeon).", "r²SCAN single point with band energies, 3 runs (20 atoms, 18 k-points): from 14 s (bands at 34 k-points) to 27 s (bands at 44 k-points) on 16 vCPUs (Intel Xeon), summing to 59 s.", "Together these used 91 vCPU-minutes."]}}